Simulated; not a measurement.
{"film": "amorphous SiO₂ of ordinary density, built by bond switching", "guest": "Ge", "charge": "0", "method": "Plane-wave PAW DFT in our DFT code, at Γ, in fixed periodic cells with one added atom of the guest. Many starts were proposed by a learned potential, and r²SCAN found every structure here, with a cutoff of 330 eV, coarse grids and a held total spin. Energies are single points at those structures, with a free spin and the program's search for lower electronic states, in r²SCAN, r²SCAN+rVV10 and PBEsol at 570 eV, and in HSE06 and DD-PBE0 at 510 eV. (The cutoffs are smooth, and the program's warnings quote their upper ends, 10% higher.) Another method may prefer another site, spin or path than r²SCAN's. DD-PBE0 is PBE0 with 1/ε∞ of exact exchange, here 0.47. A full shell with a wide gap was tested for a magnetic state only in r²SCAN. There is no spin–orbit coupling, and no thermal or zero-point term. A cell's highest filled and lowest empty Kohn–Sham levels are given where they lie at the guest, shifted for its images, which can put them outside the gap.", "cells": "The film is modelled by 5 periodic cells, with no surface, which were chosen from 12 for a low energy and a wide gap. Each was built from chosen groups, with no dangling bond, by Wooten, Winer and Weaire's bond switching on our own rough springs, at a chosen 2.2 g/cm³, so its chemistry is assumed, and a deposited film has more defects. The learned potential PET-MAD-S 1.6 then relaxed each, with or without a brief anneal, and kept whichever of 50 or more local disturbances lowered it, and r²SCAN+rVV10 relaxed it to zero stress. This record uses 2 of them.", "check_against_measurements": "This film and charge haven't been checked. In the method's main check, which it missed, singly charged ions' barriers in SiO₂ and As₂Se₃ were about a quarter too low. Six looser comparisons were from 56% too low to 31% too high, and four disputed or doubtful measurements were missed by factors of 2 to 9.", "known_errors": "Cells' barriers scatter by a median 21% of their mean. A missed chain leaves a barrier too high, and a missed site too low. Searched twice as hard from another seed, 11 barriers under 2.8 eV moved by a mean of 7% (37% at worst). Higher ones are usually too high: 11 moved by a mean of 12% (39% at worst), mostly downwards. The RPA, at r²SCAN's structures, differed from 113 full shells' barriers by a mean of 4%, and VASP's r²SCAN from 14 barriers by 1%. In cells four times as large, 9 barriers at charge +1 moved by a mean of 1.4%, and 3 other saddles weren't found again. Real films have rarer and deeper traps, and other defects, than a few small cells do.", "film_alone": {"atoms_in_a_cell": {"Si": 36, "O": 72}, "density_g_per_cm3": 2.27, "r²SCAN_permittivity_at_Γ_as_a_median_of_three_cells": {"static": 3.81, "optical": 2.13}, "gap_at_Γ_eV": {"r²SCAN": 6.45, "r²SCAN+rVV10": 6.32, "PBEsol": 5.72, "HSE06": 7.55, "DD-PBE0": 10.63}}, "definitions": "A cell's barrier is the highest top on the lowest chain of hops found that takes the guest from its lowest site to a site at least 10 Å away, and counts from the lowest site. The search, in r²SCAN, pulled the guest from the low sites in many directions, ran elastic bands between some of them, converged the saddles that mattered, and relaxed to both sides of each. The other methods were run only at the first site and r²SCAN's one or two highest tops, so they can miss their own highest. It's that atom's own barrier, with no field and no other defect. The charge is the whole cell's, and the barrier has no correction for its images. The film's strain energy is that of its atoms as they stand, with the guest taken away, over the untouched film. Its lasting change compares the last site with the first, each emptied and relaxed. Two of the film's atoms count as bonded up to 0.33 Å over their covalent radii's sum, unless both are Si, Ge, B or P and they share two or more N, O or C neighbours. A bond is listed as broken or made only if their distance also changes by over 0.5 Å, and a metal's contacts with metals, Si or Ge aren't listed.", "this_charge's_mean_energy_over_the_stablest_at_mid-gap_eV": {"r²SCAN": 0.0, "HSE06": 0.0}, "mean_barrier_eV": {"r²SCAN": 1.97, "r²SCAN+rVV10": 1.94, "PBEsol": 2.0, "HSE06": 2.02, "DD-PBE0": 2.08}, "methods_spread_percent_of_r²SCAN's": 7, "methods_agree_on_the_cells'_order": true, "rates": {"about": "log₁₀ of the rate a second of such a move, from each method's mean barrier, with an assumed prefactor of 10¹³ a second, no field, and the film and the charge unchanged. An error of 0.2 eV is 1.5 powers of ten at 400 °C.", "100 °C": {"r²SCAN": -13.6, "r²SCAN+rVV10": -13.2, "PBEsol": -14.0, "HSE06": -14.3, "DD-PBE0": -15.1, "r²SCAN's_slowest_and_fastest_cells": [-18.1, -9.1]}, "400 °C": {"r²SCAN": -1.7, "r²SCAN+rVV10": -1.5, "PBEsol": -2.0, "HSE06": -2.1, "DD-PBE0": -2.6, "r²SCAN's_slowest_and_fastest_cells": [-4.2, 0.8]}}, "by_cell": {"cell 1": {"search": "16 paths that a learned potential proposed, 299 pulls (24 of them drawing together atoms of the film that had lost a bond) and 24 bands met 130 sites and 62 converged saddles, in 14,936 force calls, of which the last 4,303 gained little or nothing.", "barrier_eV": {"r²SCAN": 1.64, "r²SCAN+rVV10": 1.61, "PBEsol": 1.65, "HSE06": 1.67, "DD-PBE0": 1.68}, "r²SCAN": {"lowest_site": {"film's_bonds_changed": {"broken": {"Si–O": 1}}, "neighbours_Å": "O 1.82, Si 2.48", "guest's_Bader_charge_e": 0.9, "cell's_moment_μB": 0, "highest_filled_level": {"over_the_film's_valence_edge_eV": 2.66, "share_on_the_guest": 0.41}, "lowest_empty_level": {"over_the_film's_valence_edge_eV": 5.39, "share_on_the_guest": 0.57}, "film's_strain_energy_eV": 5.4, "atoms_within_3.6_Å_of_the_guest_xyz": "O -1.09 0.67 -1.30; Si -1.43 0.88 1.84; O -1.19 -2.42 0.76; O 1.74 2.24 0.34; Si -1.31 2.22 -1.61; O -1.17 -2.27 -1.79; O -0.59 3.14 -0.46; O -2.17 -0.49 2.35; O 2.11 0.69 2.40; O -0.41 1.43 3.00; Si 2.89 1.43 1.19; Si -2.15 -2.63 -0.55; O 1.52 -2.29 -2.09; O 3.57 0.31 0.25"}, "highest_top": {"distance_from_the_lowest_site_Å": 6.0, "film's_bonds_changed_since_then": {"made": {"Si–O": 1}}, "neighbours_Å": "O 2.29, O 2.41", "guest's_Bader_charge_e": 0.15, "cell's_moment_μB": 0.0, "guest's_Hirshfeld_moment_μB": 0.09, "highest_filled_level": {"over_the_film's_valence_edge_eV": 4.86, "share_on_the_guest": 0.62}, "lowest_empty_level": {"over_the_film's_valence_edge_eV": 6.32, "share_on_the_guest": 0.51}, "film's_strain_energy_eV": 0.53, "atoms_within_3.6_Å_of_the_guest_xyz": "O -0.08 -2.09 0.92; O -2.31 0.01 0.68; O -1.75 2.00 -0.94; Si 1.05 -1.75 2.09; Si -2.77 0.77 -0.69; O 2.37 -1.14 1.43; O 3.23 -0.26 -0.90; Si -1.27 -3.19 0.57; O -2.96 -0.22 -1.93; Si -2.97 -1.07 1.72"}, "hops": [{"top_eV": 1.28, "neighbours_at_the_top_Å": "none (the nearest is O at 2.59)", "next_site_eV": 0.78, "neighbours_there_Å": "O 1.82, Si 2.38", "guest_moves_Å": 5.4, "film's_largest_move_Å": 1.4, "lesser_sites_passed": 3}, {"top_eV": 1.64, "neighbours_at_the_top_Å": "O 2.29, O 2.41", "next_site_eV": 0.48, "neighbours_there_Å": "O 1.85, Si 2.48", "guest_moves_Å": 2.5, "film's_largest_move_Å": 1.3, "lesser_sites_passed": 2}, {"top_eV": 1.49, "neighbours_at_the_top_Å": "O 2.34, O 2.39, Si 2.39", "next_site_eV": 0.19, "neighbours_there_Å": "O 1.84, Si 2.42", "guest_moves_Å": 2.4, "film's_largest_move_Å": 1.3}, {"top_eV": 1.41, "neighbours_at_the_top_Å": "O 1.77, Si 2.43", "next_site_eV": 1.23, "neighbours_there_Å": "O 1.81, Si 2.43", "guest_moves_Å": 2.5, "film's_largest_move_Å": 0.9}], "film's_bonds_changed_at_the_end": {"broken": {"Si–O": 1}, "made": {"Si–O": 1}}, "lasting_change_in_the_film_eV": 0.0}}, "cell 2": {"search": "7 paths that a learned potential proposed, 400 pulls (32 of them drawing together atoms of the film that had lost a bond) and 23 bands met 107 sites and 56 converged saddles, in 14,216 force calls, of which the last 3,696 gained little or nothing.", "barrier_eV": {"r²SCAN": 2.3, "r²SCAN+rVV10": 2.28, "PBEsol": 2.36, "HSE06": 2.37, "DD-PBE0": 2.48}, "r²SCAN": {"lowest_site": {"film's_bonds_changed": {"broken": {"Si–O": 1}}, "neighbours_Å": "O 1.84, O 2.43, Si 2.48", "guest's_Bader_charge_e": 0.9, "cell's_moment_μB": 0, "highest_filled_level": {"over_the_film's_valence_edge_eV": 2.9, "share_on_the_guest": 0.42}, "lowest_empty_level": {"over_the_film's_valence_edge_eV": 6.07, "share_on_the_guest": 0.51}, "film's_strain_energy_eV": 4.74, "atoms_within_3.6_Å_of_the_guest_xyz": "O -0.41 -0.52 -1.71; O 2.00 1.28 -0.52; Si 1.85 -1.64 -0.07; O -0.68 -2.28 1.82; O -2.71 -1.18 0.65; Si -1.54 -1.22 -2.59; O 0.22 2.93 -1.55; O 1.79 -2.46 -1.47; O -1.62 1.41 2.61; O -1.06 3.13 0.73; Si 3.34 0.70 0.26; O 3.33 -0.90 0.01; O 1.75 -2.83 1.07; Si 1.79 2.76 -1.18; Si -2.26 -1.96 1.98"}, "highest_top": {"distance_from_the_lowest_site_Å": 8.1, "film's_bonds_changed_since_then": {"made": {"Si–O": 1}}, "neighbours_Å": "none (the nearest is O at 2.47)", "guest's_Bader_charge_e": 0.21, "cell's_moment_μB": 0.0, "guest's_Hirshfeld_moment_μB": 0.06, "highest_filled_level": {"over_the_film's_valence_edge_eV": 4.33, "share_on_the_guest": 0.67}, "lowest_empty_level": {"over_the_film's_valence_edge_eV": 5.77, "share_on_the_guest": 0.59}, "film's_strain_energy_eV": 0.78, "atoms_within_3.6_Å_of_the_guest_xyz": "O 1.90 -0.32 1.55; O 1.83 -1.79 -0.60; O -0.07 -1.53 -2.23; O -3.07 -0.07 0.65; Si 2.65 -1.53 0.75; Si 0.84 -2.68 -1.53; Si 1.54 2.81 -0.28; O 2.07 2.19 1.14; Si 2.01 1.12 2.31; O 0.63 1.26 3.13; O 0.01 3.43 -0.13; O 1.79 2.45 -1.87"}, "hops": [{"top_eV": 2.11, "neighbours_at_the_top_Å": "O 2.41", "next_site_eV": 0.67, "neighbours_there_Å": "O 1.83, Si 2.46", "guest_moves_Å": 3.6, "film's_largest_move_Å": 1.7, "lesser_sites_passed": 1}, {"top_eV": 1.84, "neighbours_at_the_top_Å": "O 2.35, O 2.38, Si 2.41", "next_site_eV": 0.49, "neighbours_there_Å": "O 1.87, O 2.39, Si 2.46", "guest_moves_Å": 1.9, "film's_largest_move_Å": 1.0}, {"top_eV": 1.48, "neighbours_at_the_top_Å": "O 2.19", "next_site_eV": 0.74, "neighbours_there_Å": "O 1.81, Si 2.43", "guest_moves_Å": 0.7, "film's_largest_move_Å": 2.5, "lesser_sites_passed": 1}, {"top_eV": 2.3, "neighbours_at_the_top_Å": "O 2.30, Si 2.35", "next_site_eV": 1.75, "neighbours_there_Å": "O 1.94, O 2.33, Si 2.34, O 2.37", "guest_moves_Å": 3.5, "film's_largest_move_Å": 0.9}, {"top_eV": 2.3, "neighbours_at_the_top_Å": "none (the nearest is O at 2.47)", "next_site_eV": 1.03, "neighbours_there_Å": "O 1.81, Si 2.46", "guest_moves_Å": 2.5, "film's_largest_move_Å": 1.3}, {"top_eV": 1.97, "neighbours_at_the_top_Å": "O 2.21, Si 2.32", "next_site_eV": 1.09, "neighbours_there_Å": "O 1.81, Si 2.42", "guest_moves_Å": 2.5, "film's_largest_move_Å": 1.4}], "film's_bonds_changed_at_the_end": {"broken": {"Si–O": 1}, "made": {"Si–O": 1}}, "lasting_change_in_the_film_eV": 0.0}}}, "run_times": ["further relaxations at one charge, in r²SCAN at the searches' cutoff, in our DFT code, 2 runs (109 atoms): 70 to 81 s each on one H100.", "a stretch of the search for hops, in r²SCAN at the searches' cutoff, in our DFT code, 5 runs (109 atoms): 334 to 1,029 s each on one H100.", "searches for saddles and their ends with a learned potential, and not DFT, 4 runs (109 atoms): 474 to 605 s each on one shared H100.", "saddles from proposed paths, in r²SCAN at the searches' cutoff, in our DFT code, 2 runs (109 atoms): 163 to 324 s each on one H100.", "bands that could complete a lower chain, in r²SCAN at the searches' cutoff, in our DFT code, 2 runs (109 atoms): 54 to 92 s each on one H100.", "single points in r²SCAN, with the search for lower states, in our DFT code, 7 runs (108 to 109 atoms): 65 to 959 s each on 8 vCPUs (AMD EPYC 9755).", "single points in r²SCAN, then r²SCAN+rVV10, then PBEsol, with the search for lower states, in our DFT code, 6 runs (109 atoms): 178 to 510 s each on 8 vCPUs (AMD EPYC 9755).", "single points in HSE06, then DD-PBE0, with the search for lower states, in our DFT code, 6 runs (109 atoms): 28 to 47 s each on one H100.", "relaxations of the film with the guest taken out, in r²SCAN at the searches' cutoff, in our DFT code, 2 runs (108 atoms): 170 to 240 s each on 4 vCPUs (AMD EPYC 9755)."]}